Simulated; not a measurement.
{"formula": "CdC2O2N2H6I2", "space_group": "P-1", "property": "phonon spectrum", "method": {"name": "harmonic phonons by finite displacements in r²SCAN+rVV10", "program": "Our DFT code for the forces and phonopy 4.13 for the interpolation, with our own scripts for the force constants and sums", "known_error": "In our tests of r²SCAN, 11 of 136 crystals with a measured structure had an imaginary mode, and in 7 crystals whose lowest mode was at 20i to 73i cm⁻¹, VASP's lay within 9 cm⁻¹ of it."}, "notes": ["The LO–TO splitting is from Born charges and ε∞ found by perturbation theory in our DFT code with r²SCAN.", "The optical frequencies at Γ are without the shift of the longitudinal modes.", "The zone's boundary is listed only where a wave doubles the cell.", "A negative frequency is an imaginary one.", "Wavevectors q are in the reciprocal axes of the conventional cell.", "The values leave out spin–orbit coupling.", "The remaining notes are on the crystal's structure and ground state.", "The gap in r²SCAN+rVV10 is typically 20 to 30% too narrow, by our tests."], "caution": "Some of these results are doubtful; see the notes after them.", "structure": {"cell": {"a": 4.169, "b": 7.424, "c": 8.236, "alpha": 115.99, "beta": 95.72, "gamma": 95.55}, "sites": [["Cd", "1a", 0, 0, 0], ["C", "2i", 0.1669, 0.8, 0.2707], ["O", "2i", 0.0273, 0.9349, 0.2556], ["N", "2i", 0.2216, 0.7854, 0.4244], ["H", "2i", 0.1427, 0.8819, 0.5408], ["H", "2i", 0.2556, 0.6856, 0.1536], ["H", "2i", 0.3272, 0.6688, 0.4252], ["I", "2i", 0.4227, 0.6902, 0.816]], "relaxed_in": "r²SCAN+rVV10", "starting_structure": "a calculated one from the Materials Project"}, "values": {"has_imaginary_modes": null, "highest_frequency_cm-1": 3583, "optical_frequencies_at_gamma_cm-1": [50, 54, 60, 83, 88, 94, 98, 101, 108, 122, 132, 141, 165, 180, 192, 198, 234, 239, 609, 621, 631, 651, 821, 834, 1067, 1073, 1099, 1108, 1366, 1379, 1392, 1399, 1588, 1598, 1679, 1701, 3039, 3039, 3302, 3332, 3573, 3577], "highest_longitudinal_frequency_at_gamma_cm-1": 3583, "frequencies_at_zone_boundary_cm-1": {"q = (0, 1/2, 0)": [3, 16, 39, 48, 54, 64, 79, 85, 89, 93, 101, 117, 122, 141, 143, 169, 184, 193, 197, 234, 249, 614, 625, 631, 650, 822, 834, 1065, 1075, 1099, 1109, 1366, 1383, 1394, 1400, 1595, 1607, 1679, 1707, 3039, 3040, 3303, 3334, 3575, 3579], "q = (0, 0, 1/2)": [13, 35, 36, 51, 57, 67, 79, 87, 88, 101, 104, 108, 121, 135, 157, 157, 179, 181, 195, 247, 261, 614, 623, 632, 650, 821, 835, 1065, 1075, 1101, 1108, 1367, 1385, 1392, 1398, 1589, 1599, 1681, 1712, 3039, 3040, 3302, 3349, 3574, 3578], "q = (0, 1/2, 1/2)": [17, 37, 38, 52, 57, 66, 78, 84, 90, 95, 105, 108, 119, 132, 156, 167, 173, 182, 198, 243, 246, 613, 619, 631, 654, 822, 833, 1067, 1073, 1099, 1108, 1368, 1379, 1399, 1404, 1597, 1598, 1681, 1728, 3039, 3040, 3302, 3333, 3576, 3577], "q = (1/2, 1/2, 1/2)": [31, 39, 52, 54, 66, 71, 78, 85, 91, 104, 108, 120, 121, 134, 152, 155, 166, 180, 211, 240, 242, 629, 640, 642, 651, 800, 846, 1068, 1070, 1098, 1108, 1366, 1375, 1393, 1398, 1585, 1602, 1685, 1693, 3039, 3040, 3302, 3332, 3573, 3578], "q = (1/2, 1/2, 0)": [34, 36, 40, 43, 60, 70, 72, 92, 95, 101, 109, 119, 129, 136, 144, 163, 176, 186, 209, 230, 240, 627, 640, 641, 652, 800, 846, 1065, 1073, 1099, 1109, 1368, 1372, 1392, 1399, 1583, 1600, 1688, 1699, 3039, 3040, 3302, 3332, 3573, 3576], "q = (1/2, 0, 1/2)": [37, 45, 49, 58, 63, 64, 77, 86, 93, 104, 109, 120, 126, 134, 154, 157, 165, 176, 214, 240, 242, 628, 632, 651, 651, 799, 847, 1065, 1073, 1098, 1108, 1368, 1373, 1393, 1399, 1589, 1599, 1688, 1694, 3039, 3040, 3302, 3331, 3574, 3575], "q = (1/2, 0, 0)": [40, 42, 45, 56, 60, 66, 75, 78, 101, 102, 110, 111, 130, 137, 144, 155, 177, 186, 209, 234, 245, 629, 633, 650, 650, 799, 848, 1068, 1071, 1098, 1108, 1366, 1373, 1394, 1398, 1586, 1597, 1692, 1696, 3039, 3040, 3302, 3331, 3575, 3576]}, "dispersion_cm-1": {"(ζ, 0, 0)": {"ζ = 0": [0, 0, 0, 50, 54, 60, 84, 88, 98, 101, 107, 123, 123, 141, 147, 165, 180, 193, 198, 234, 245, 621, 628, 631, 651, 821, 839, 1067, 1074, 1099, 1108, 1366, 1379, 1394, 1399, 1588, 1599, 1679, 1705, 3039, 3039, 3302, 3333, 3575, 3577], "ζ = 1/8*": [-6, 11, 27, 50, 55, 68, 80, 87, 95, 101, 108, 121, 123, 141, 145, 163, 180, 190, 202, 234, 246, 622, 631, 631, 651, 817, 841, 1067, 1074, 1099, 1108, 1366, 1378, 1393, 1399, 1588, 1598, 1681, 1704, 3039, 3039, 3302, 3333, 3575, 3577], "ζ = 1/4*": [11, 24, 46, 51, 60, 73, 80, 84, 93, 99, 107, 118, 125, 140, 144, 159, 179, 188, 207, 234, 246, 625, 632, 639, 651, 809, 845, 1067, 1073, 1098, 1108, 1366, 1376, 1394, 1398, 1587, 1597, 1685, 1701, 3039, 3040, 3302, 3332, 3575, 3576], "ζ = 1/2": [40, 42, 45, 56, 60, 66, 75, 78, 101, 102, 110, 111, 130, 137, 144, 155, 177, 186, 209, 234, 245, 629, 633, 650, 650, 799, 848, 1068, 1071, 1098, 1108, 1366, 1373, 1394, 1398, 1586, 1597, 1692, 1696, 3039, 3040, 3302, 3331, 3575, 3576]}, "(0, ζ, 0)": {"ζ = 0": [0, 0, 0, 50, 54, 61, 83, 88, 95, 98, 104, 113, 123, 141, 146, 168, 180, 193, 198, 234, 250, 619, 621, 631, 652, 821, 835, 1067, 1074, 1099, 1108, 1366, 1379, 1398, 1399, 1588, 1604, 1679, 1709, 3039, 3040, 3302, 3337, 3577, 3580], "ζ = 1/4*": [11, 14, 30, 48, 49, 66, 80, 85, 87, 95, 108, 115, 122, 141, 145, 168, 181, 193, 197, 234, 250, 615, 623, 631, 651, 821, 835, 1066, 1074, 1099, 1109, 1366, 1381, 1395, 1400, 1591, 1606, 1679, 1708, 3039, 3040, 3302, 3336, 3576, 3580], "ζ = 1/2": [3, 16, 39, 48, 54, 64, 79, 85, 89, 93, 101, 117, 122, 141, 143, 169, 184, 193, 197, 234, 249, 614, 625, 631, 650, 822, 834, 1065, 1075, 1099, 1109, 1366, 1383, 1394, 1400, 1595, 1607, 1679, 1707, 3039, 3040, 3303, 3334, 3575, 3579]}, "(0, 0, ζ)": {"ζ = 0": [0, 0, 0, 50, 54, 60, 85, 88, 94, 98, 106, 108, 123, 136, 141, 165, 180, 194, 198, 234, 270, 614, 621, 631, 653, 821, 835, 1067, 1073, 1102, 1108, 1369, 1379, 1394, 1399, 1588, 1601, 1679, 1714, 3039, 3039, 3302, 3352, 3574, 3577], "ζ = 1/4*": [9, 18, 39, 45, 52, 65, 82, 87, 91, 98, 106, 108, 122, 135, 148, 163, 181, 185, 197, 241, 266, 614, 622, 631, 652, 821, 835, 1066, 1074, 1101, 1109, 1368, 1382, 1393, 1398, 1589, 1600, 1680, 1713, 3039, 3040, 3302, 3350, 3574, 3578], "ζ = 1/2": [13, 35, 36, 51, 57, 67, 79, 87, 88, 101, 104, 108, 121, 135, 157, 157, 179, 181, 195, 247, 261, 614, 623, 632, 650, 821, 835, 1065, 1075, 1101, 1108, 1367, 1385, 1392, 1398, 1589, 1599, 1681, 1712, 3039, 3040, 3302, 3349, 3574, 3578]}}, "density_of_states": {"bin_width_cm-1": 200, "percent_of_modes": [40, 6, 0, 9, 4, 9, 9, 4, 5, 0, 0, 0, 0, 0, 0, 4, 4, 4], "percent_imaginary": 0.1}, "mean_frequency_cm-1": null, "zero_point_energy_meV_per_atom": null, "vibrational_entropy_J_per_K_mol_atoms": null, "isochoric_heat_capacity_J_per_K_mol_atoms": null}, "ground_state": {"method": "r²SCAN+rVV10", "program": "our DFT code", "energy_above_hull_meV_per_atom": 87, "magnetic_order": "none"}, "notes_on_the_results": {"notes": ["The force constants are from frozen waves at 8 distinct wavevectors, on a superlattice that is at least 8 Å across. One more wave was calculated, where the interpolation was imaginary. One further wave was calculated apart, and the interpolation doesn't use it.", "It isn't settled whether any mode is imaginary. The lowest calculated mode is 4i cm⁻¹ at q = (0, 1/3, −2/3). That mode's stiffness is within the calculation's noise of zero. It has 58% of its kinetic energy on I and 28% on Cd. H moves furthest.", "The sums over the modes don't count as values, since they need every mode to be real, which is in doubt. With every imaginary mode, which is 0.1% of all, taken as a real one of the same size, the sums over the zone give a mean frequency of 955 cm⁻¹, a zero-point energy of 177.7 meV per atom, and at 298 K an entropy of 21.3 and a heat capacity of 13.2 J/(K·mol of atoms). The lowest gap in the spectrum runs from 214 to 229 cm⁻¹.", "The dispersion's lines are in the reciprocal axes of the conventional cell, and run from Γ up to the wave that doubles the primitive cell. A point with * is interpolated, which is least sure for the lowest branches, and can make a real mode imaginary. At ζ = 0 the longitudinal modes have their shift for that direction. On a superlattice under 10 Å across, a low mode with * can be off by half or more, as one was in our test of HfVGe. A mode with * that lies below the lowest calculated one may be the interpolation's own error. Here the interpolation may well make the lowest modes too soft."]}, "run_times": {"this_property": ["Our DFT code, r²SCAN+rVV10 single point, 288 runs: from 6 s (15 atoms, 96 k-points) to 45 s (75 atoms, 18 k-points) on 16 vCPUs, summing to 77 min.", "Our DFT code, r²SCAN DFPT permittivity and Born charges with their ground state (15 atoms, 48 k-points, 108-point k-mesh for the density and further k-points of its own for the field's response): 70 s on 4 vCPUs (Intel Xeon 6975P-C).", "phonopy, phonon spectrum and thermal properties from given force constants (15 atoms): 7 s on 4 vCPUs (AMD EPYC).", "phonopy, phonon density of states from given force constants (15 atoms): 4 s on 4 vCPUs (AMD EPYC).", "phonopy, phonon dispersion from given force constants (15 atoms): 2 s on 4 vCPUs (AMD EPYC).", "Together these used 21 vCPU-hours."]}}